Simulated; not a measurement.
{"formula": "SrZnMnF6", "space_group": "P312", "property": "electronic permittivity and Born charges", "method": {"name": "HSE06 perturbation theory, with the ions held, on the structure from r²SCAN+U (U = 1.7 eV on Mn), in its magnetic order", "program": "dft", "known_error": "In our tests of HSE06 on 15 magnetic insulators, beside four in which it gave no value or didn't finish, the electronic permittivity was typically 6% from the measured one, and no crystal's mean error was much over 10%, except in two compounds of Eu, whose values were 20 and 51% too high."}, "notes": ["The indices and the reflectance, at normal incidence, hold well below the gap and above the vibrations, and the polarisability is by Clausius and Mossotti's relation. A single permittivity is a mean over directions, and the single index and the reflectance follow from the mean electronic permittivity. The principal indices are listed lowest first, and the birefringence is their spread.", "Tensors have x along a and y in the plane of a and b, and a Born tensor is that of the atom at its site's listed position, with a row for each direction of the field.", "The structure's stability wasn't tested in HSE06.", "The remaining notes are on the crystal's structure and ground state.", "In our tests on five chlorides and bromides, the gap in r²SCAN with a U was up to 1.5 eV too narrow. We have tested no fluoride, whose gap may be several eV too narrow.", "r²SCAN+U can choose the wrong magnetic order, or give one to a crystal that really has none."], "caution": "The crystal's structure or ground state is in some doubt; see the notes after the results.", "values": {"electronic_permittivity": 2.1, "refractive_index": 1.45, "principal_refractive_indices": [1.434, 1.459, 1.459], "birefringence": 0.025, "reflectance_below_the_gap": 0.034, "electronic_polarisability_Å3_per_formula_unit": 8.5, "electronic_permittivity_tensor": [[2.13, 0, 0], [0, 2.13, 0], [0, 0, 2.06]], "born_charges_e": [{"site": "Sr", "mean": 2.47, "tensor": [[2.38, 0, 0], [0, 2.38, 0], [0, 0, 2.65]]}, {"site": "Zn", "mean": 2.18, "tensor": [[2.3, 0, 0], [0, 2.3, 0], [0, 0, 1.93]]}, {"site": "Mn", "mean": 2.23, "tensor": [[2.39, 0, 0], [0, 2.39, 0], [0, 0, 1.91]]}, {"site": "F", "mean": -1.15, "tensor": [[-1.22, -0.07, 0.18], [-0.07, -1.13, -0.31], [0.18, -0.31, -1.08]]}]}, "structure": {"cell": {"a": 5.428, "c": 5.188}, "sites": [["Sr", "1a", 0, 0, 0], ["Zn", "1d", "1/3", "2/3", 0.5], ["Mn", "1f", "2/3", "1/3", 0.5], ["F", "6l", 0.0114, 0.3654, 0.283]], "relaxed_in": "r²SCAN+U (U = 1.7 eV on Mn)", "starting_structure": "a calculated one from the Alexandria database"}, "ground_state": {"method": "r²SCAN+U", "program": "dft", "energy_above_hull_meV_per_atom": 27, "magnetic_order": "ferromagnetic", "kind_of_order_is_decided_in_this_method": false}, "notes_on_the_results": {"notes": ["The remaining notes are on the crystal's structure and ground state.", "The magnetic order is undecided, since the lowest states are too close to rank with confidence.", "The gap depends on the order: in r²SCAN+U and on the same k-points, another state, with opposed spins and no net moment, has a gap that is 0.17 eV wider."]}, "run_times": {"this_property": ["HSE06 single point (9 atoms, 3×3×3 k-mesh, spin-polarised): 16 s on 16 vCPUs (AMD EPYC).", "HSE06 DFPT permittivity and Born charges with their ground state (9 atoms, 3×3×3 k-mesh, further k-points of its own for the field's response, spin-polarised): 1.7 min on 16 vCPUs (AMD EPYC).", "Together these used 32 vCPU-minutes."]}}